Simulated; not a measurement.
{"formula": "HfZr2Sb3", "space_group": "Cmcm", "property": "electric field gradients and quadrupole couplings", "method": {"name": "r²SCAN", "program": "dft", "known_error": "In our tests on 74 crystals, none a known magnet or with a U, 83 quadrupole couplings lay typically 10% from the measured ones, but small ones can be far off, and in four salts with nearly degenerate d orbitals Fe's Mössbauer splittings were mostly 1.6 to 3 times too large."}, "notes": ["The gradients are for atoms at rest. Vzz is the tensor's principal value of largest size. A coupling is the size of eQVzz/h, for the isotope's tabulated quadrupole moment Q (Stone, IAEA, INDC(NDS)-0833, 2021). A site's number counts its element's sites in the structure's order.", "Spin–orbit coupling is left out, which can move the gradients at and beside Hf and Sb. In our tests it moved some heavy elements' by next to nothing, and Bi's in Bi₂Se₃ by over half.", "The gradients are those of the magnetic state, whose order, uneven filling of the orbitals or slight distortion can give a site a gradient or an asymmetry that the structure's symmetry forbids. Where it makes a site's atoms differ, the largest is given. An NQR line leaves out the hyperfine field of that order, which would split it."], "caution": "Some of these results are doubtful; see the notes after them.", "structure": {"cell": {"a": 3.832, "b": 10.459, "c": 14.059}, "sites": [["Hf", "4c", 0, 0.1197, 0.25], ["Zr", "8f", 0, 0.4282, 0.1079], ["Sb", "4c", 0, 0.83, 0.25], ["Sb", "8f", 0, 0.1415, 0.0497]], "relaxed_in": "r²SCAN", "starting_structure": "a calculated one, made by putting other elements into a structure from the Materials Project or the Crystallography Open Database and relaxing it with the learned potential PET-OMat"}, "values": {"sites": {"Hf": {"Vzz_1e21_V_per_m2": -3.84, "asymmetry": 0.04, "isotope": "177Hf", "quadrupole_coupling_size_MHz": 313, "highest_NQR_line_MHz": 67.0}, "Zr": {"Vzz_1e21_V_per_m2": 2.53, "asymmetry": 0.78, "isotope": "91Zr", "quadrupole_coupling_size_MHz": 10.8, "highest_NQR_line_MHz": 2.95}, "Sb1": {"Vzz_1e21_V_per_m2": -2.13, "asymmetry": 0.07, "Vzz_axis": "along a", "isotope": "121Sb", "quadrupole_coupling_size_MHz": 28.0, "highest_NQR_line_MHz": 8.4}, "Sb2": {"Vzz_1e21_V_per_m2": -13.6, "asymmetry": 0.61, "Vzz_axis": "at 19° to its shortest bond (to Hf)", "isotope": "121Sb", "quadrupole_coupling_size_MHz": 178, "highest_NQR_line_MHz": 50.2}}}, "ground_state": {"method": "r²SCAN", "program": "dft", "energy_above_hull_meV_per_atom": 0, "magnetic_order": "ferromagnetic", "kind_of_order_is_decided_in_this_method": false}, "notes_on_the_results": {"notes": ["By Löwdin's projections, Sb1's p orbital along the axis of Vzz holds 1.24 electrons, and the two across it 1.25 each on average; Sb2's p orbital along the axis of Vzz holds 1.28 electrons, and the two across it 1.16 each on average. These counts move charge from anions to cations, so they compare only between sites with like neighbours, and to about 0.03 electron. In our tests an imbalance of under 0.2 electron followed the gradient poorly.", "At Hf and Zr, a coarser mesh of k-points may change the gradient by up to a quarter, or by 0.04 × 10²¹ V/m² where it is small.", "The remaining notes are on the crystal's structure and ground state.", "The magnetic order is undecided, since the lowest states are too close to rank with confidence. DFT often gives a metal weak moments that the real one lacks, so this one's may not be real."]}, "run_times": {"this_property": ["r²SCAN single point with electric field gradients, 2 runs (12 atoms, spin-polarised): 82 s (450 k-points) and 2.1 min (648 k-points) on 16 vCPUs (AMD EPYC).", "r²SCAN single point (12 atoms, 450 k-points, spin-polarised): 2.0 min on 16 vCPUs (AMD EPYC).", "Together these used 89 vCPU-minutes."]}}